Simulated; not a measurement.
{"formula": "KCo(SO4)2", "space_group": "C2/m", "property": "relaxed structure and formation energy", "method": {"name": "r²SCAN+U (U = 2.3 eV on Co)", "program": "dft", "known_error": "On oxides and halides with a U in our tests, it missed measured formation enthalpies by 0.03 eV per atom and volumes by 1% on average. Its competing phases and elements may have used any of our builds. Put on one zero, their energies agreed within 0.13 meV per atom in nine of ten, but about one magnetic run in fifty ended in another state."}, "notes": ["A learned potential took the relaxation's first steps, and DFT finished it. No distortion of lower symmetry was looked for, except any that an order of spins or orbitals brings, so the crystal may be unstable against one.", "The hull is built from a list of measured and predicted phases of these elements, in the same method. Most of those were relaxed by a learned potential and then loosely by DFT, which in a few left the potential's cell as it was.", "The energies of the metals with a U, and of O₂, F₂ and Cl₂, each have a shift that is fitted to measured formation enthalpies.", "A label such as O1 counts that element's sites, in the structure's order.", "The formation energy is relative to bcc K, Co's fitted energy, orthorhombic S₈ and O₂'s fitted energy.", "Its gap is called direct or indirect in the zone of the magnetic cell, which is twice as large as the crystal's primitive cell and folds its bands.", "In our tests on oxides, the gap in r²SCAN with a U missed measured ones by 0.5 eV on average, and was about as often too wide as too narrow.", "r²SCAN+U can choose the wrong magnetic order, or give one to a crystal that really has none."], "caution": "Some of these results are doubtful; see the notes after them.", "values": {"formation_energy_eV_per_atom": -1.648, "energy_above_hull_meV_per_atom": 0, "band_gap_eV": 1.18, "gap_is_direct": false, "least_direct_gap_eV": 1.24, "density_g_per_cm3": 2.97, "volume_Å3_per_atom": 13.5, "magnetic_order": "antiferromagnetic", "kind_of_order_is_decided_in_this_method": false, "net_moment_μB_per_formula_unit": 0.0, "dimensions_of_bonding": 3, "is_polar": false, "nearest_neighbours_Å": {"S–O": 1.45, "Co–O": 1.97, "K–O": 2.82}, "neighbours": {"K": "10 O (2 at 2.82, 4 at 2.83 and 4 at 3.13 Å)", "Co": "6 O (2 at 1.97 and 4 at 1.99 Å) [CoO₆ octahedron]", "S": "4 O (1 at 1.45, 1 at 1.48 and 2 at 1.50 Å)", "O1": "1 S at 1.48 Å and 1 Co at 1.97 Å (S–O–Co 141°)", "O2": "1 S at 1.45 Å and 3 K (1 at 2.82 and 2 at 3.13 Å)", "O3": "1 S at 1.50 Å, 1 Co at 1.99 Å (S–O–Co 135°) and 1 K at 2.83 Å"}, "shortest_distances_of_other_pairs_Å": {"K–Co": 3.9}, "lowest_mixture_of_other_formulas": [{"formula": "CoSO4", "space_group": "Cmcm", "share_of_atoms": 0.5, "formation_energy_eV_per_atom": -1.553, "structure_is_from": "the Materials Project"}, {"formula": "K2S2O7", "space_group": "C2/c", "share_of_atoms": 0.458, "formation_energy_eV_per_atom": -1.902, "structure_is_from": "the Materials Project"}, {"formula": "O2", "share_of_atoms": 0.042}], "energy_above_that_mixture_meV_per_atom": 0}, "structure": {"cell": {"a": 8.068, "b": 5.18, "c": 7.793, "beta": 95.68}, "sites": [["K", "2a", 0, 0, 0], ["Co", "2c", 0, 0, 0.5], ["S", "4i", 0.3739, 0, 0.6974], ["O", "4i", 0.2437, 0, 0.5501], ["O", "4i", 0.3119, 0, 0.8654], ["O", "8j", 0.0187, 0.2672, 0.3186]], "relaxed_in": "r²SCAN+U (U = 2.3 eV on Co)", "before_relaxation": {"source": "a calculated one, made by putting other elements into a structure from the Materials Project or the Crystallography Open Database and relaxing it with the learned potential PET-OMat", "space_group": "C2/m", "cell": {"a": 8.207, "b": 5.216, "c": 7.914, "beta": 94.88}, "sites": [["K", "2a", 0, 0, 0], ["Co", "2c", 0, 0, 0.5], ["S", "4i", 0.3693, 0, 0.6984], ["O", "4i", 0.2381, 0, 0.5569], ["O", "4i", 0.311, 0, 0.8674], ["O", "8j", 0.0251, 0.2661, 0.3192]]}}, "notes_on_the_results": {"notes": ["Through its 6 O, Co shares corners with 6 S. Through its 4 O, S shares corners with 3 Co. That count leaves out K.", "Another structure of this formula, one from Alexandria in space group P-1, lies 8 meV per atom above the crystal.", "In its magnetic order, a distortion shifts atoms by up to 0.01 Å, which is averaged out in the structure that is given.", "Occupations of the d shells' natural orbitals, out of 1 for each spin, with U = 2.3 eV on Co: Co, majority 1.00 × 3, 0.99 × 2 and minority 1.00, 0.33, 0.25, 0.14, 0.13.", "The electrons with a U may settle in several states, and this is the lowest that a search found in this cell."]}, "run_times": {"relaxation_and_ground_state": ["The learned potential PET-OMat, first guess at the structure, which DFT may not use (12 atoms): 8 s on 4 vCPUs (Intel Xeon).", "r²SCAN+U single point, 14 runs: from 13 s (12 atoms, 48 k-points, light settings) to 39 s (24 atoms, 25 k-points, spin-polarised, light settings) on 4 vCPUs (Intel Xeon), summing to 6.6 min.", "r²SCAN+U single point, 6 runs (spin-polarised): from 5 s (24 atoms, 24 k-points, light settings) to 86 s (24 atoms, 128 k-points) on 16 vCPUs, summing to 3.0 min.", "r²SCAN+U search for the lowest filling of the orbitals, 2 runs (spin-polarised, light settings): 43 s (24 atoms, 12 k-points) and 44 s (12 atoms, 18 k-points) on 4 vCPUs (Intel Xeon).", "r²SCAN+U relaxation, 2 runs (spin-polarised, 7 steps): 25 s (12 atoms, 64 k-points) and 31 s (24 atoms, 45 k-points) on 16 vCPUs.", "r²SCAN+U relaxation (12 atoms, 64 k-points, 8 steps): 36 s on 4 vCPUs (Intel Xeon).", "r²SCAN+U single point with band energies, 2 runs (24 atoms, 128 k-points, spin-polarised): 40 s (bands at 146 k-points) and 50 s (bands at 66 k-points) on 16 vCPUs.", "Together these used 2.0 vCPU-hours."]}}